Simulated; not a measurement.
{"formula": "TlReOCl4", "space_group": "C2/m", "property": "refractive index and optical absorption", "method": {"name": "r²SCAN+rVV10 by independent particles, moved to HSE06's gap, without excitons, local fields, phonons or spin–orbit coupling", "program": "dft", "known_error": "We have no test on magnets, and in our tests on 54 other crystals with direct gaps over 1.2 eV, it missed the refractive index measured below the gap by 3% on average."}, "notes": ["Spin–orbit coupling, which is left out, may change the gap and this spectrum.", "The onsets share the error of HSE06's gap. In our one test on a magnet of a 4d or 5d metal HSE06's gap was about 2 eV wider than the measured one, and in 44 magnetic insulators of 3d metals it missed by 0.7 eV on average.", "The remaining notes are on the crystal's structure and ground state.", "Without a U, the gap in r²SCAN+rVV10 of a compound with moments on an open d shell can be several times too narrow.", "The magnetic orders were compared without spin–orbit coupling, which is strong on Re, and can change which is lowest.", "r²SCAN+rVV10 can choose the wrong magnetic order, or give one to a crystal that really has none."], "caution": "Some of these results are doubtful; see the notes after them.", "values": {"refractive_index_at_long_wavelengths": 2.95, "electronic_permittivity": 9.36, "refractive_index_at_589_nm": 1.94, "refractive_index_at_589_nm_by_polarisation": {"along b": 0.79, "nearly perpendicular to the bc plane": 2.3, "at 5° from c": 2.72}, "birefringence_at_long_wavelengths": 1.816, "birefringence_at_589_nm": 1.928, "abbe_number": null, "onset_of_direct_absorption_at_1_per_μm_eV": 1.08, "onset_above_band_gap_eV": 0.05, "onset_of_direct_absorption_at_10_per_μm_eV": 1.24, "direct_absorption_at_589_nm_per_μm": 25, "efficiency_of_an_ideal_solar_cell_0.5_μm_thick_by_direct_absorption_percent": 30.4}, "structure": {"cell": {"a": 12.054, "b": 3.729, "c": 7.466, "beta": 109.32}, "sites": [["Tl", "2a", 0, 0, 0], ["Re", "2d", 0, 0.5, 0.5], ["O", "2c", 0, 0, 0.5], ["Cl", "4i", 0.3504, 0, 0.2009], ["Cl", "4i", 0.3598, 0, 0.6552]], "relaxed_in": "r²SCAN+rVV10", "starting_structure": "a calculated one, made by putting other elements into a structure from the Materials Project or the Crystallography Open Database and relaxing it with the learned potential PET-OMat"}, "ground_state": {"method": "r²SCAN+rVV10", "program": "dft", "energy_above_hull_meV_per_atom": 13, "magnetic_order": "antiferromagnetic"}, "notes_on_the_results": {"notes": ["Every transition is moved up by 0.58 eV, which makes the least direct gap 1.05 eV, as in HSE06. That is also its band gap, to within 0.02 eV.", "The transition across r²SCAN+rVV10's least direct gap is weak: its Kane energy 2|p|²/m is 0.18 eV, as a mean over polarisations. That is summed over the 2 transitions within about 0.03 eV of the lowest. The first transition at that point whose mean Kane energy is 1 eV or more lies 2.07 eV higher.", "Some polarisation reaches 1 per μm at 1.06 eV, and at 1.30 eV all of them do, a spread of 0.24 eV. The first polarisation lies at 21° from b and the last perpendicular to the bc plane, 83° apart.", "Up to 8 eV, the mean ε₂, smoothed by 0.1 eV, has peaks of 20 at 1.3 eV, 5.4 at 3.4 eV and 7.2 at 7.4 eV.", "Light of 589 nm lies above the direct gap, so the index there is the real part of a complex one, which we haven't tested and which can change fast with the wavelength. The mean index rises by 0.4730 from 656 to 486 nm, for an Abbe number of 1.9, which doesn't count, since the crystal absorbs at or near those wavelengths.", "The mean indices, the absorption, its onsets and the efficiency are from n and k averaged over the three principal polarisations, whose permittivities are the eigenvalues of the complex tensor. The electronic permittivity is the mean of those eigenvalues in the static limit, and so needn't be the mean index squared. At 589 nm the three polarisations have indices of 0.79, 2.30 and 2.72, and coefficients 4πk/λ of 49, 3.9 and 21 per μm. The onsets that are given for single polarisations are for linear ones, which needn't be these. Where the polarisations differ much, a real film or powder can be far from their mean, depending on its grains' size and orientation. For the first polarisation, ε₁ is negative, and a flat face would reflect 62% of the light, so the coefficient says how fast light dies away inside the crystal, and not how much of a beam is absorbed. Strong transitions at lower photon energies push at least one polarisation's ε₁ near or below zero there. Local fields and those transitions' lifetimes would move and weaken that resonance, so the values at this wavelength are only rough.", "Sunlight (AM1.5G) offers 46.6 mA/cm² above the band gap of 1.03 eV, of which a film 500 nm thick on a mirror, with no reflection at its front, absorbs 44.7. With only the radiative loss of a perfect absorber with that gap, a film's efficiency would be 30.4%. That is as uncertain as the absorption near the edge.", "The shift exceeds the gap that it corrects, so the strength of the absorption near the edge is uncertain. Where that absorption is strong, the index is uncertain too, even at long wavelengths. In a magnet one shift for all transitions is crude, and those within an ion's own shell, which colour many such crystals, are missing. Its magnetic order, with its orbitals, has less symmetry than the given structure, and so adds to any difference between polarisations. Domains, or warmth, would average that part out. Local fields would lower the index and the absorption most for light polarised perpendicular to its layers. In our tests on four layered semiconductors, that index less the one within the layers was 0.2 to 0.6 too high, so a large birefringence may be half the real one, and a small one many times too small or of the wrong sign. With Tl, spin–orbit coupling could lower the edge by anything from almost nothing to about 1.2 eV, and no value from this spectrum is corrected for that. If p, d or f levels of Tl and Re form a band edge, spin–orbit coupling mixes them, which can brighten a weak or forbidden transition, though not one that parity forbids, and can shrink the spread between polarisations.", "The remaining notes are on the crystal's structure and ground state.", "In its magnetic order, a distortion shifts atoms by up to 0.01 Å, which is averaged out in the structure that is given."]}, "run_times": {"this_property": ["HSE06 single point with band energies (28 atoms, 18 k-points, bands at 9 k-points, spin-polarised): 84 s on 32 vCPUs (Intel Xeon).", "r²SCAN+rVV10 single point with independent-particle optics (28 atoms, 75 k-points, 262 bands, k·p interpolation between the k-points, spin-polarised): 5.4 min on 16 vCPUs (Intel Xeon).", "r²SCAN+rVV10 single point with independent-particle optics (28 atoms, 75 k-points, 1 k-point for the optics, 55 empty bands, spin-polarised): 2.0 min on 16 vCPUs (Intel Xeon).", "Together these used 2.7 vCPU-hours."]}}